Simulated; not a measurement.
{"material": "amorphous SiO₂/largely crystalline HfO₂ with an oxide layer of 75% Ac and 25% Ce", "family": "dipole layers between amorphous silica and largely crystalline hafnia", "design": {"dopant": "Ac", "codopant": "Ce", "share": 25}, "added_cations_1e14_per_cm2": {"Ac": 5.44, "Ce": 1.81}, "method": "Learned potentials made this structure. NEP89 quenched the two films, and PET-MAD relaxed them, and then, with every mass set to 25 u, melted the middle of the stack at 5000 K, held it at 3200 K for 4.5 ps, cooled it to 1400 K in 9 ps and then to 100 K, and relaxed it. r²SCAN at 500 eV (PAW, Γ point, dipole correction) then relaxed it for up to 12 steps, towards 0.12 eV/Å. Atoms tagged 0 stayed where the potentials put them, and those tagged 2 moved as one body. The undoped stacks' and crystalline oxides' values were calculated beforehand in the DFT code, with the same PAW files. A threshold shift is the vacuum step of a blank, which is the same stack with a layer of HfO₂, less this stack's.", "check_against_measurements": "This method missed its check: for six elements, differences between mean shifts were 0.32 V off, where 0.25 was allowed and predicting no change gives 0.44. That supports a large change's direction, and not its size. The other quantities are unchecked. No measured shift was compared for Ac. No measured shift was compared for Ce.", "limits": "There is no silicon channel, gate metal or fixed charge, and the layer was put at the interface by hand. The potentials have no explicit long-range electrostatics. PET-MAD's energies favour large dipoles more than r²SCAN's do, so it probably exaggerates differences between layers. The slab's free faces can set its gap. The melt's height is fixed by an assumed volume for each oxide, which the added thickness mostly repeats.", "note": "This is one small glass. Its step scatters from glass to glass by 0.6 to 1.2 V, depending on the layer, so only the mean of many is a prediction. A state's shares are as the DFT code divides it among the atoms, and another division would give other shares.", "zero_of_the_shifts": "The blank only adds HfO₂ to HfO₂, which should shift nothing, yet its vacuum step lies 0.26 ± 0.05 V from that of the stack with no layer, for an unknown cause. So the zero of these shifts is unsure by about that much, and those from the blank were mostly more negative than the measured ones.", "threshold_shift_of_all_cells_V": {"mean": -0.518, "standard_error": 0.067, "cells": 126, "mean_from_the_stack_with_no_layer": -0.249}, "r2SCAN": {"vacuum_step_hafnia_less_silica_eV": -0.992, "slab_gap_eV": 1.017, "highest_filled_state_shares": {"O": 0.93, "Si": 0.0, "Hf": 0.03, "Ac": 0.03, "Ce": 0.0}, "lowest_empty_state_shares": {"O": 0.04, "Si": 0.0, "Hf": 0.0, "Ac": 0.0, "Ce": 0.96}, "threshold_shift_V": -0.685, "largest_force_left_eV_per_angstrom": 0.102, "dopants": {"Ac": {"effective_coordination_number": 6.06, "oxygen_bond_angstrom": 2.572, "share_of_its_oxygens_on_Si": 0.33, "share_of_its_oxygens_on_Hf": 0.8}, "Ce": {"effective_coordination_number": 5.13, "oxygen_bond_angstrom": 2.279, "share_of_its_oxygens_on_Si": 0.07, "share_of_its_oxygens_on_Hf": 0.93}}, "Si_O_Si_bridges": 43, "oxygens_on_one_Si": 10, "O_O_bonds": 0}, "structure_from_the_learned_potentials": {"cell_angstrom": [10.5, 10.5, 30.0], "elements": "O O O O Si O O Si Si Si O O Si O O O O Si Si O O O O O Si Si O Si O O O O O Si Si Si O Si Si Si Si O O O O O O Si O O O O O O O O O O Si Si Si O O Si O O Si O O O Si O O O Hf O O Hf O O O Hf O O Hf O Hf Hf O O O O Hf Hf Hf O O O Hf Hf O O O O O O O Hf Hf Hf Hf O O Hf Hf O O O O Hf O O Hf Hf O Hf O Hf O O O Hf O O O O O O Hf O O O O O O O O O Ac Ac Ce Ac Ce O O O O Ac O O O O Ac Ac O", "tags": "010010111110011101101110100110101000000001110010011010100001000001101110212112121222212221121112211222222211111112221111121121121212121222221211111111111111111111111", "positions_angstrom": [[6.782, 2.084, 7.738], [9.088, 8.489, 11.042], [2.41, 1.189, 8.535], [6.141, 0.869, 5.498], [1.239, 6.55, 12.266], [6.708, 7.78, 6.766], [5.202, 6.715, 12.794], [0.017, 2.082, 11.183], [10.41, 5.117, 10.019], [8.058, 8.284, 15.217], [3.449, 3.909, 12.598], [4.824, 8.987, 5.619], [7.979, 6.825, 7.184], [5.17, 2.076, 12.204], [4.612, 6.133, 10.177], [1.083, 5.994, 10.737], [10.348, 5.186, 8.42], [2.423, 0.454, 9.979], [8.398, 7.288, 10.151], [9.706, 1.882, 8.14], [1.469, 1.33, 10.994], [8.441, 8.701, 13.692], [9.042, 5.832, 10.527], [5.014, 4.557, 7.935], [5.249, 0.65, 11.4], [10.426, 5.354, 6.804], [1.465, 5.712, 6.353], [2.414, 4.298, 13.767], [2.024, 9.414, 9.633], [2.702, 5.34, 8.63], [10.455, 3.586, 10.562], [10.083, 3.88, 6.248], [10.335, 2.196, 12.785], [9.359, 0.531, 8.975], [7.016, 2.098, 6.125], [4.957, 0.007, 6.226], [5.346, 5.989, 5.676], [6.513, 0.741, 8.595], [1.21, 9.049, 8.258], [5.143, 7.518, 6.286], [9.977, 2.309, 6.594], [6.889, 7.092, 10.708], [0.198, 9.806, 12.955], [1.162, 5.123, 13.153], [9.336, 6.486, 6.309], [7.905, 10.429, 8.613], [3.808, 0.338, 10.746], [2.366, 6.455, 7.503], [0.948, 1.643, 6.259], [5.633, 10.006, 12.394], [6.186, 1.026, 10.126], [7.331, 5.355, 7.374], [10.336, 7.157, 12.839], [8.602, 1.874, 5.785], [4.11, 3.551, 10.158], [1.222, 7.476, 8.049], [6.362, 3.542, 5.725], [3.753, 7.246, 7.149], [2.174, 0.802, 6.939], [5.728, 6.182, 11.363], [5.979, 4.816, 6.655], [10.334, 9.829, 8.534], [5.356, 10.391, 7.824], [4.13, 4.898, 9.251], [1.809, 9.721, 6.911], [2.46, 7.466, 12.582], [4.711, 3.514, 11.673], [3.577, 0.885, 6.119], [9.449, 1.062, 10.503], [5.961, 4.574, 11.709], [9.637, 8.618, 12.61], [8.545, 7.534, 8.504], [7.703, 5.516, 22.675], [8.964, 7.019, 15.755], [2.451, 6.635, 22.972], [2.298, 6.8, 20.791], [0.577, 6.116, 18.475], [9.453, 1.384, 22.973], [9.449, 9.446, 20.084], [7.701, 8.042, 22.483], [5.177, 5.712, 16.423], [4.201, 4.052, 24.072], [4.193, 2.795, 22.489], [5.952, 8.008, 24.435], [2.451, 1.387, 22.973], [9.209, 2.448, 15.91], [5.953, 6.634, 22.967], [4.201, 9.301, 24.07], [2.454, 5.201, 24.502], [9.588, 6.59, 20.879], [6.306, 1.314, 16.266], [0.698, 8.042, 22.486], [7.686, 0.481, 20.363], [1.142, 0.857, 13.828], [6.059, 5.342, 18.144], [5.955, 5.2, 24.496], [0.7, 2.793, 22.491], [0.183, 4.887, 16.215], [0.561, 2.25, 20.164], [5.953, 1.384, 22.972], [9.452, 2.757, 24.444], [2.449, 8.009, 24.441], [5.952, 10.448, 24.498], [2.453, 10.45, 24.5], [4.201, 0.27, 22.68], [7.701, 2.792, 22.488], [1.807, 2.949, 14.477], [5.775, 5.547, 14.489], [9.246, 5.95, 17.426], [0.787, 5.584, 20.316], [4.293, 7.266, 20.075], [1.243, 0.549, 15.849], [8.146, 0.898, 18.409], [0.702, 9.297, 24.071], [7.702, 9.297, 24.069], [9.453, 10.447, 24.5], [4.191, 5.367, 19.196], [3.833, 0.811, 17.733], [5.397, 7.422, 18.418], [9.531, 9.682, 17.996], [7.799, 5.814, 19.035], [7.702, 0.267, 22.682], [2.356, 10.058, 17.293], [7.903, 7.57, 20.152], [9.451, 8.006, 24.438], [7.575, 2.477, 17.147], [3.027, 0.497, 13.755], [7.704, 4.05, 24.068], [6.022, 3.311, 18.321], [9.451, 5.2, 24.498], [1.793, 3.885, 20.256], [0.702, 4.049, 24.075], [10.143, 3.389, 18.729], [5.951, 2.76, 24.44], [6.002, 1.383, 20.774], [0.702, 0.266, 22.68], [0.704, 5.514, 22.682], [2.451, 2.759, 24.445], [9.454, 6.633, 22.969], [4.193, 8.044, 22.486], [9.401, 1.479, 20.91], [4.201, 5.518, 22.681], [0.746, 0.857, 18.611], [5.783, 3.638, 14.547], [3.522, 8.901, 16.222], [2.227, 1.144, 20.802], [3.182, 8.926, 19.358], [8.733, 7.863, 18.249], [2.693, 5.869, 17.025], [4.077, 2.621, 19.705], [1.307, 9.359, 20.443], [9.319, 4.416, 14.164], [0.656, 2.757, 16.885], [3.26, 5.193, 14.792], [6.43, 8.102, 15.326], [7.791, 4.589, 16.815], [6.064, 6.815, 20.88], [4.121, 8.757, 13.654], [0.844, 8.868, 17.975], [7.568, 5.723, 13.875], [8.422, 9.528, 16.266], [6.826, 9.297, 19.767], [5.845, 9.519, 17.351], [4.259, 2.187, 15.39], [2.684, 3.466, 17.262]]}, "structure_after_r2SCAN": {"cell_angstrom": [10.5, 10.5, 30.0], "elements": "O O O O Si O O Si Si Si O O Si O O O O Si Si O O O O O Si Si O Si O O O O O Si Si Si O Si Si Si Si O O O O O O Si O O O O O O O O O O Si Si Si O O Si O O Si O O O Si O O O Hf O O Hf O O O Hf O O Hf O Hf Hf O O O O Hf Hf Hf O O O Hf Hf O O O O O O O Hf Hf Hf Hf O O Hf Hf O O O O Hf O O Hf Hf O Hf O Hf O O O Hf O O O O O O Hf O O O O O O O O O Ac Ac Ce Ac Ce O O O O Ac O O O O Ac Ac O", "tags": "010010111110011101101110100110101000000001110010011010100001000001101110212112121222212221121112211222222211111112221111121121121212121222221211111111111111111111111", "positions_angstrom": [[6.782, 2.084, 7.738], [9.124, 8.488, 10.992], [2.41, 1.189, 8.535], [6.141, 0.869, 5.498], [1.268, 6.532, 12.241], [6.708, 7.78, 6.766], [5.21, 6.685, 12.758], [0.031, 2.079, 11.155], [10.421, 5.106, 10.014], [8.102, 8.218, 15.114], [3.451, 3.842, 12.56], [4.824, 8.987, 5.619], [7.979, 6.825, 7.184], [5.21, 2.07, 12.199], [4.629, 6.13, 10.156], [1.103, 5.971, 10.717], [10.348, 5.186, 8.42], [2.449, 0.445, 9.976], [8.419, 7.276, 10.146], [9.706, 1.882, 8.14], [1.484, 1.315, 10.987], [8.476, 8.703, 13.614], [9.052, 5.814, 10.515], [5.014, 4.557, 7.935], [5.288, 0.653, 11.38], [10.426, 5.354, 6.804], [1.465, 5.712, 6.353], [2.435, 4.268, 13.735], [2.047, 9.409, 9.622], [2.702, 5.34, 8.63], [10.486, 3.563, 10.51], [10.083, 3.88, 6.248], [10.345, 2.208, 12.747], [9.359, 0.531, 8.975], [7.016, 2.098, 6.125], [4.957, 0.007, 6.226], [5.346, 5.989, 5.676], [6.513, 0.741, 8.595], [1.21, 9.049, 8.258], [5.143, 7.518, 6.286], [9.977, 2.309, 6.594], [6.904, 7.074, 10.683], [0.24, 9.815, 12.875], [1.197, 5.119, 13.145], [9.336, 6.486, 6.309], [7.905, 10.429, 8.613], [3.83, 0.343, 10.74], [2.366, 6.455, 7.503], [0.948, 1.643, 6.259], [5.731, 9.975, 12.31], [6.185, 1.083, 10.107], [7.331, 5.355, 7.374], [10.384, 7.172, 12.793], [8.602, 1.874, 5.785], [4.112, 3.531, 10.125], [1.222, 7.476, 8.049], [6.362, 3.542, 5.725], [3.753, 7.246, 7.149], [2.174, 0.802, 6.939], [5.748, 6.17, 11.337], [5.979, 4.816, 6.655], [10.334, 9.829, 8.534], [5.356, 10.391, 7.824], [4.13, 4.898, 9.251], [1.809, 9.721, 6.911], [2.512, 7.429, 12.536], [4.717, 3.482, 11.632], [3.577, 0.885, 6.119], [9.453, 1.06, 10.498], [5.954, 4.554, 11.696], [9.682, 8.623, 12.552], [8.545, 7.534, 8.504], [7.813, 5.256, 22.521], [9.031, 6.966, 15.647], [2.561, 6.376, 22.818], [2.389, 6.522, 20.661], [0.765, 6.172, 18.353], [9.563, 1.124, 22.819], [9.646, 9.372, 19.98], [7.811, 7.783, 22.329], [5.313, 5.664, 16.315], [4.311, 3.792, 23.918], [4.303, 2.535, 22.335], [6.062, 7.748, 24.281], [2.561, 1.127, 22.819], [9.354, 2.372, 15.847], [6.063, 6.374, 22.813], [4.311, 9.041, 23.916], [2.564, 4.942, 24.348], [9.718, 6.424, 20.725], [6.352, 1.104, 16.042], [0.808, 7.782, 22.332], [7.798, 0.418, 20.211], [1.194, 0.872, 13.73], [6.162, 5.213, 18.01], [6.065, 4.94, 24.341], [0.81, 2.533, 22.337], [0.272, 4.87, 16.141], [0.739, 2.108, 20.103], [6.063, 1.124, 22.818], [9.562, 2.497, 24.289], [2.559, 7.749, 24.287], [6.062, 10.188, 24.344], [2.563, 10.19, 24.345], [4.311, 0.01, 22.526], [7.811, 2.532, 22.334], [1.817, 2.926, 14.436], [5.883, 5.493, 14.391], [9.362, 5.931, 17.324], [0.796, 5.243, 20.057], [4.356, 7.012, 20.036], [1.235, 0.535, 15.722], [8.196, 0.874, 18.246], [0.812, 9.038, 23.916], [7.812, 9.037, 23.914], [9.563, 10.187, 24.346], [4.359, 5.137, 19.104], [3.904, 0.678, 17.554], [5.308, 7.302, 18.315], [9.562, 9.663, 17.858], [7.877, 5.766, 18.888], [7.812, 0.008, 22.527], [2.34, 10.079, 17.097], [8.017, 7.428, 20.057], [9.561, 7.746, 24.284], [7.577, 2.361, 16.852], [3.086, 0.509, 13.703], [7.814, 3.79, 23.914], [6.083, 3.174, 18.041], [9.561, 4.94, 24.343], [2.066, 3.664, 20.266], [0.812, 3.789, 23.921], [10.36, 3.664, 19.0], [6.061, 2.5, 24.286], [6.093, 1.207, 20.646], [0.812, 0.006, 22.526], [0.814, 5.254, 22.528], [2.561, 2.499, 24.291], [9.564, 6.373, 22.814], [4.303, 7.784, 22.332], [9.534, 1.328, 20.768], [4.311, 5.258, 22.526], [0.797, 1.006, 18.354], [6.161, 3.578, 14.633], [3.393, 8.69, 16.163], [2.302, 0.866, 20.646], [3.198, 8.717, 19.424], [8.883, 7.815, 18.162], [2.874, 6.062, 16.912], [4.188, 2.534, 19.608], [1.342, 8.992, 20.299], [9.302, 4.378, 14.132], [0.77, 2.828, 16.822], [3.383, 5.096, 14.732], [6.479, 8.027, 15.245], [7.96, 4.519, 16.71], [6.187, 6.628, 20.738], [4.174, 8.759, 13.587], [0.919, 8.922, 17.934], [7.624, 5.804, 13.729], [8.488, 9.453, 16.168], [7.028, 9.186, 19.62], [5.861, 9.427, 17.278], [4.352, 2.228, 15.312], [2.754, 3.422, 17.152]]}, "run_times": ["melt and quench of 2 cells with the learned potential PET-MAD, 64 runs (165 atoms): 2,107 to 7,137 s each on 4 vCPUs (AMD EPYC, Intel Xeon).", "r²SCAN relaxation, 128 runs (165 atoms): 450 to 18,720 s each on 16 vCPUs (AMD EPYC, Intel Xeon).", "HSE06 single point, 4 runs (165 atoms): 809 to 3,202 s each on 16 vCPUs (AMD EPYC, Intel Xeon)."]}